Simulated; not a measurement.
{"formula": "K3B6O10Cl", "space_group": "R3m", "property": "Raman spectrum", "method": {"name": "harmonic modes at Γ, from force constants, Born charges and Raman tensors by perturbation theory in r²SCAN, with Placzek's formula for a powder's areas at 532 nm and 300 K, off resonance", "program": "The DFT code, with our own scripts for the modes, their symmetries and their areas", "known_error": "In our tests on 40 insulators, half of 110 measured Raman lines were met within 1.4%, and nine in ten within 7%; the line of largest area was the one that is measured strongest in 8 of 10 crystals (whose spectra we took from memory), and no efficiency was set against a measured one."}, "notes": ["Strongest means of largest area. Widths aren't calculated, and a narrow line may stand taller.", "Only a few kinds of bond are examined in naming a mode's motion, so it may also stretch others.", "Stability away from Γ wasn't calculated.", "The remaining notes are on the crystal's structure and ground state.", "The gap in r²SCAN is typically 20 to 30% too narrow, by our tests."], "structure": {"cell": {"a": 10.073, "c": 8.86}, "sites": [["K", "9b", 0.1538, 0.8462, 0], ["B", "9b", 0.1506, 0.8494, 0.5538], ["B", "9b", 0.246, 0.754, 0.3354], ["O", "3a", 0, 0, 0.6601], ["O", "9b", 0.2228, 0.7772, 0.4925], ["O", "18c", 0.0994, 0.4319, 0.257], ["Cl", "3a", 0, 0, 0.2098]], "relaxed_in": "r²SCAN", "starting_structure": "a measured one from the Crystallography Open Database"}, "values": {"lines_allowed_by_symmetry": 31, "strongest_line_cm-1": 310, "strongest_line_percent_of_area": 20, "strongest_line_efficiency_1e-9_per_cm_per_sr": 7.7, "total_efficiency_1e-9_per_cm_per_sr": 39, "lines": [{"frequency_cm-1": 65, "symmetry": "A1", "area_percent_of_strongest": 9, "kinetic_energy_and_motion": "K 67%, Cl 18%"}, {"frequency_cm-1": 81, "symmetry": "E", "area_percent_of_strongest": 12, "kinetic_energy_and_motion": "K 45%, Cl 33%, O 16%"}, {"frequency_cm-1": 100, "symmetry": "A1", "area_percent_of_strongest": 9, "kinetic_energy_and_motion": "Cl 73%, K 26%"}, {"frequency_cm-1": 105, "symmetry": "E", "area_percent_of_strongest": 19, "kinetic_energy_and_motion": "Cl 57%, K 38%"}, {"frequency_cm-1": 116, "symmetry": "E", "area_percent_of_strongest": 48, "kinetic_energy_and_motion": "O 66%, K 25%"}, {"frequency_cm-1": 132, "symmetry": "E", "area_percent_of_strongest": 9, "kinetic_energy_and_motion": "K 79%, O 19%"}, {"frequency_cm-1": 156, "symmetry": "A1", "area_percent_of_strongest": "<1", "kinetic_energy_and_motion": "K 75%, O 18%"}, {"frequency_cm-1": 174, "symmetry": "E", "area_percent_of_strongest": 1, "kinetic_energy_and_motion": "K 75%, O 19%"}, {"frequency_cm-1": 245, "symmetry": "E", "area_percent_of_strongest": 23, "kinetic_energy_and_motion": "O 85%"}, {"frequency_cm-1": 310, "symmetry": "A1", "area_percent_of_strongest": 100, "kinetic_energy_and_motion": "O 85%"}, {"frequency_cm-1": 349, "symmetry": "E", "area_percent_of_strongest": 10, "kinetic_energy_and_motion": "O 86%"}, {"frequency_cm-1": 394, "symmetry": "E", "area_percent_of_strongest": 1, "kinetic_energy_and_motion": "O 88%"}, {"frequency_cm-1": 486, "symmetry": "A1", "area_percent_of_strongest": 17, "kinetic_energy_and_motion": "O 91%"}, {"frequency_cm-1": 494, "symmetry": "E", "area_percent_of_strongest": 19, "kinetic_energy_and_motion": "O 69%, B 31%"}, {"frequency_cm-1": 572, "symmetry": "A1", "area_percent_of_strongest": 8, "kinetic_energy_and_motion": "O 85%, B 15%"}, {"frequency_cm-1": 599, "symmetry": "E", "area_percent_of_strongest": 14, "kinetic_energy_and_motion": "O 70%, B 30%"}, {"frequency_cm-1": 633, "symmetry": "A1", "area_percent_of_strongest": 51, "kinetic_energy_and_motion": "O 73%, B 27%"}, {"frequency_cm-1": 685, "symmetry": "E", "area_percent_of_strongest": 11, "kinetic_energy_and_motion": "O 53%, B 47%"}, {"frequency_cm-1": 719, "symmetry": "A1", "area_percent_of_strongest": 35, "kinetic_energy_and_motion": "B 76%, O 24%"}, {"frequency_cm-1": 734, "symmetry": "E", "area_percent_of_strongest": 5, "kinetic_energy_and_motion": "B 71%, O 29%"}, {"frequency_cm-1": 806, "symmetry": "E", "area_percent_of_strongest": 2, "kinetic_energy_and_motion": "O 91%; stretches B–O"}, {"frequency_cm-1": 830, "symmetry": "E", "area_percent_of_strongest": 1, "kinetic_energy_and_motion": "O 60%, B 40%; stretches B–O"}, {"frequency_cm-1": 868, "symmetry": "E", "area_percent_of_strongest": 1, "kinetic_energy_and_motion": "O 54%, B 46%; stretches B–O"}, {"frequency_cm-1": 960, "symmetry": "A1", "area_percent_of_strongest": 3, "kinetic_energy_and_motion": "B 73%, O 27%; stretches B–O"}, {"frequency_cm-1": 998, "symmetry": "E", "area_percent_of_strongest": 2, "kinetic_energy_and_motion": "B 66%, O 34%; stretches B–O"}, {"frequency_cm-1": 1008, "symmetry": "A1", "area_percent_of_strongest": 65, "kinetic_energy_and_motion": "O 56%, B 44%"}, {"frequency_cm-1": 1162, "symmetry": "A1", "area_percent_of_strongest": 16, "kinetic_energy_and_motion": "O 66%, B 34%; stretches B–O"}, {"frequency_cm-1": 1183, "symmetry": "E", "area_percent_of_strongest": 4, "kinetic_energy_and_motion": "O 57%, B 43%; stretches B–O"}, {"frequency_cm-1": 1329, "symmetry": "E", "area_percent_of_strongest": 2, "kinetic_energy_and_motion": "B 77%, O 23%; stretches B–O"}, {"frequency_cm-1": 1333, "symmetry": "A1", "area_percent_of_strongest": 5, "kinetic_energy_and_motion": "B 77%, O 23%; stretches B–O"}, {"frequency_cm-1": 1434, "symmetry": "E", "area_percent_of_strongest": 2, "kinetic_energy_and_motion": "B 65%, O 34%; stretches B–O"}], "optical_modes_by_where_symmetry_allows_them": {"Raman and infrared": "12A1 + 19E", "neither Raman nor infrared": "7A2"}, "mean_electronic_permittivity": 2.41}, "ground_state": {"method": "r²SCAN", "program": "dft", "energy_above_hull_meV_per_atom": 0, "magnetic_order": "none"}, "notes_on_the_results": {"notes": ["In the vibration at 310 cm⁻¹, with the largest move of an atom taken as 0.1 Å, the first-order changes of length include −0.02 to +0.03 Å for K–O (2.77 to 2.85 Å long, and changing most at 2.77).", "For the three strongest lines, the sites with at least 15% of the kinetic energy are: O1 (41%), O3 (22%) and O2 (22%) in the A1 line at 310 cm⁻¹; O3 (51%) and B2 (43%) in the A1 line at 1008 cm⁻¹; O3 (62%) and B2 (16%) in the A1 line at 633 cm⁻¹. An element's sites are numbered in the structure's order.", "Polar modes are given at their transverse frequencies, with only the Raman area that is scattered within about 15 cm⁻¹ of those. Their longitudinal and oblique waves scatter at other frequencies, up to 1439 cm⁻¹, and are left out of the lines, the total and the shares."]}, "run_times": {"this_property": ["r²SCAN DFPT Γ-point phonons, permittivity and Born charges with their ground state (20 atoms, 54 k-points, further k-points of its own for the field's response): 49 s on 16 vCPUs (AMD EPYC).", "r²SCAN DFPT Raman tensors and χ⁽²⁾ with their ground state (20 atoms, 3×3×3 k-mesh, further k-points of its own for the field's response): 22 s on 16 vCPUs (AMD EPYC).", "Together these used 19 vCPU-minutes."]}}